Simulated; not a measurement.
{"formula": "YSc2Sn", "space_group": "P4/mmm", "property": "electric field gradients and quadrupole couplings", "method": {"name": "r²SCAN", "program": "dft", "known_error": "In our tests on 74 crystals, none a known magnet or with a U, 83 quadrupole couplings lay typically 10% from the measured ones, but small ones can be far off, and in four salts with nearly degenerate d orbitals Fe's Mössbauer splittings were mostly 1.6 to 3 times too large."}, "notes": ["The gradients are for atoms at rest. Vzz is the tensor's principal value of largest size. A coupling is the size of eQVzz/h, for the isotope's tabulated quadrupole moment Q (Stone, IAEA, INDC(NDS)-0833, 2021).", "Spin–orbit coupling is left out, which can move the gradients at and beside Sn. In our tests it moved some heavy elements' by next to nothing, and Bi's in Bi₂Se₃ by over half.", "The gradients are those of the magnetic state, whose order, uneven filling of the orbitals or slight distortion can give a site a gradient or an asymmetry that the structure's symmetry forbids. Where it makes a site's atoms differ, the largest is given. An NQR line leaves out the hyperfine field of that order, which would split it.", "The remaining notes are on the crystal's structure and ground state.", "r²SCAN can give a metal moments that are too large, or that the real one lacks, and can choose the wrong order."], "caution": "Some of these results are doubtful; see the notes after them.", "structure": {"cell": {"a": 4.631, "c": 4.671}, "sites": [["Y", "1a", 0, 0, 0], ["Sc", "2e", 0, 0.5, 0.5], ["Sn", "1c", 0.5, 0.5, 0]], "relaxed_in": "r²SCAN", "starting_structure": "a calculated one from the Alexandria database"}, "values": {"sites": {"Y": {"Vzz_1e21_V_per_m2": -4.33, "asymmetry": 0.0}, "Sc": {"Vzz_1e21_V_per_m2": -3.47, "asymmetry": 0.09, "Vzz_axis": "at right angles to c", "isotope": "45Sc", "quadrupole_coupling_size_MHz": 18.5, "highest_NQR_line_MHz": 3.95}, "Sn": {"Vzz_1e21_V_per_m2": 3.95, "asymmetry": 0.0}}}, "ground_state": {"method": "r²SCAN", "program": "dft", "energy_above_hull_meV_per_atom": 102, "magnetic_order": "ferromagnetic"}, "notes_on_the_results": {"notes": ["Among the atoms of Sc, Vzz lies along 2 different directions.", "At Y and Sn, a coarser mesh of k-points may change the gradient by up to a quarter, or by 0.04 × 10²¹ V/m² where it is small.", "The remaining notes are on the crystal's structure and ground state.", "Another structure of this formula, one from Alexandria in space group Cmcm, lies 79 meV per atom below the crystal."]}, "run_times": {"this_property": ["r²SCAN single point with electric field gradients, 2 runs (4 atoms, spin-polarised): 18 s (3,888 k-points) and 40 s (9,826 k-points) on 16 vCPUs (AMD EPYC)."]}}